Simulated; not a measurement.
{"formula": "CuScW2O8", "space_group": "P-1", "property": "surface energy and band edges", "of": {"face": "(0 1 0)", "termination": "half a plane of Cu, with O at 0.17 Å beneath it as cut"}, "method": {"name": "r²SCAN on a slab, with HSE06 for the band edges that are marked so", "program": "dft", "known_error": "In our tests on ten faces, ionisation energies were on average 0.4 eV off in HSE06 and 0.8 in r²SCAN, and up to 1.1 and 1.7 too low (MgO), and seven faces' affinities 0.3 and 0.4 eV off on average, and up to 0.9 and 1.2; the surface energy is untested."}, "notes": ["The cut leaves half of one plane on each side, and a face that ends in a whole plane can have very different values.", "The slab is bare and stoichiometric. A learned potential (PET-OMat) chose its cut and starting positions, from which r²SCAN relaxed it, with its middle held. A reconstruction may have been missed.", "The values leave out spin–orbit coupling.", "The remaining notes are on the crystal's structure and ground state.", "r²SCAN binds monovalent Cu in oxides too weakly against divalent Cu and the metal, by about 0.1 eV for each Cu atom in our test against measurement. So it makes Cu₂O unstable against CuO and Cu, though the real one is stable.", "r²SCAN puts Cu's and Ag's filled d levels too high, so such a compound's gap is typically 0.8 to 1.5 eV too narrow, and can close."], "caution": "Some of these results are doubtful; see the notes after them.", "structure": {"cell": {"a": 4.983, "b": 5.815, "c": 5.874, "alpha": 69.3, "beta": 65.46, "gamma": 89.54}, "sites": [["Cu", "1a", 0, 0, 0], ["Sc", "1e", 0.5, 0.5, 0], ["W", "2i", 0.2581, 0.8197, 0.4863], ["O", "2i", 0.1678, 0.1767, 0.2967], ["O", "2i", 0.2521, 0.6954, 0.251], ["O", "2i", 0.2784, 0.5617, 0.7531], ["O", "2i", 0.343, 0.0324, 0.7026]], "relaxed_in": "r²SCAN", "starting_structure": "a calculated one from the Alexandria database", "slab": {"atoms": 72, "thickness_A": 16.1, "surface_cell": {"a": 4.98, "b": 10.69, "gamma": 89.4}}}, "values": {"surface_energy_J_per_m2": 0.52, "ionisation_energy_eV": 5.68, "electron_affinity_eV": 4.58, "ionisation_energy_hse06_eV": 6.39, "electron_affinity_hse06_eV": 4.28, "gap_at_face_eV": 1.1, "tensile_surface_stress_averaged_over_directions_N_per_m": 0.3, "outer_atoms_move_out_from_slab_middle_A": {"Cu": -0.01}}, "ground_state": {"method": "r²SCAN", "program": "dft", "energy_above_hull_meV_per_atom": 28, "magnetic_order": "none"}, "notes_on_the_results": {"notes": ["Relaxing forms new Cu–O bonds of 1.87 Å in place of severed ones.", "It moves Cu atoms by up to 1.6 Å, so the values are of a face that has rearranged, and may no longer end as it was cut.", "The cut breaks 15.0 W–O (2.13 to 2.21 Å) and 3.8 Cu–O (1.82 Å) bonds per nm², besides 7.5 Cu–O (2.56 to 2.70 Å) contacts, for the two new faces together.", "The remaining notes are on the crystal's structure and ground state.", "Another structure of this formula, one from the Materials Project in space group C2/c, lies 26 meV per atom below the crystal."]}, "run_times": {"this_property": ["The learned potential PET-OMat, first guess at the structure, which DFT may not use (12 atoms): 12 s on 4 vCPUs (AMD EPYC).", "The learned potential PET-OMat, screening and relaxations of candidate slabs, 3 runs (at most 128 atoms): from 1.9 min (1 face) to 17 min (14 faces) on 16 vCPUs (AMD EPYC), summing to 22 min.", "r²SCAN relaxation in a fixed cell, 5 runs (cell with vacuum): from 53 s (72 atoms, 8 k-points, 6 steps) to 77 s (48 atoms, 8 k-points, 10 steps) on 16 vCPUs (Intel Xeon), summing to 5.1 min.", "r²SCAN single point, 8 runs: from 7 s (48 atoms, 6 k-points, cell with vacuum) to 50 s (72 atoms, 12 k-points, cell with vacuum) on 16 vCPUs, summing to 3.2 min.", "r²SCAN single point, 2 runs (12 atoms, 96 k-points): 17 to 24 s each on 4 vCPUs (Intel Xeon).", "r²SCAN single point with band energies, 2 runs (72 atoms, cell with vacuum): 30 s (10 k-points, bands at 22 k-points) and 85 s (12 k-points, bands at 29 k-points) on 16 vCPUs.", "r²SCAN single point with band energies, 2 runs (12 atoms, bands at 1 k-point): 17 s (60 k-points) and 28 s (120 k-points) on 4 vCPUs (Intel Xeon).", "HSE06 single point with band energies (12 atoms, 120 k-points, bands at 4 k-points): 49 s on 16 vCPUs (Intel Xeon).", "HSE06 single point, 2 runs (48 atoms, 6 k-points, cell with vacuum): 95 s to 1.9 min each on 16 vCPUs (Intel Xeon).", "Together these used 9.8 vCPU-hours.", "These runs were for 3 cuts of its faces together."]}}